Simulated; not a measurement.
{"material": "P6₃/mmc Hf₂S(10-10) on C2/m Hf₂Te(100)", "family": "joints between two conductors", "design": {"substrate": "Hf2Te", "film": "Hf2S", "fit": 1}, "method": "One abrupt interface between two stoichiometric slabs in vacuum, at 0 K, with the film strained to the substrate. Indices are on the axes of each space group's standard setting. Each crystal was relaxed beforehand in r²SCAN+rVV10 in VASP. The learned potential PET-MAD ranked its faces and endings, and with D3 chose the arrangement, and but for magnetic metals and some other magnets set the film's thinning and inner displacements and each slab's far face, which DFT holds as they are. r²SCAN+rVV10 in our DFT code (PAW, 480 eV, dipole correction) relaxed up to 6 Å on each side of the interface, and the same atoms of each slab alone, for up to three pairs of endings. The values are those of the pair with the highest work of separation less the cost of its two cuts, which is the potential's less what the bare slabs gain in DFT.", "check_against_measurements": {"summary": "The works were compared with published values for 30 pairs. The 6 pairs of solid elements, whose values rest on estimated surface energies, were 0.27 J/m² off (root mean square), but the 24 of a metal on a carbide, nitride or boride, mostly measured as liquid drops and then raised by 28% (the median by which the solid metals' calculated surface energies exceed their liquids' measured surface tensions), were 1.3 J/m² too high on average, and their differences hardly beat predicting none (1.15 against 1.26 J/m²). The work functions of 41 faces, nearly all of elements, were 0.31 eV off, and 0.11 eV too low on average. Works between other compounds, and the distance, are unchecked. About a fifth of the library was added after this comparison: most of its magnets, ordered alloys and semimetals, every crystal of over 24 atoms, and those with Pr, Nd or a noble gas.", "properties": {"work of separation": {"bar": "missed, with an error in a change of 1.18 J/m², against a bar of 0.45 and 1.44 for predicting no change", "least_change_taken_as_resolved": "1.45 J/m²"}, "contact potential": {"bar": "missed, with an error in a change of 0.41 eV, against a bar of 0.30 and 0.82 for predicting no change", "least_change_taken_as_resolved": "0.45 eV"}}}, "warnings": ["Nothing tests how far the two crystals would react in time, or whether this interface could be grown. Other faces, endings or oxygen contents can give very different values."], "substrate": {"formula": "Hf2Te", "space_group": "C2/m", "lattice_lengths_A": [15.157, 3.735, 10.036], "face": "(100)", "cells_in_the_ending": 1, "outer_planes_before_relaxing": "Hf₂Te, Te at 0.8 Å, Hf at 2.1 Å, Hf₂ at 2.5 Å", "on_the_relaxed_bare_face": "each element's outermost atom lies at a depth of 0.0 Å for Te and 0.3 Å for Hf", "bare_work_function_eV": 4.09}, "film": {"formula": "Hf2S", "space_group": "P6_3/mmc", "lattice_lengths_A": [3.366, 3.366, 11.71], "face": "(10-10)", "cells_in_the_ending": 1, "outer_planes_before_relaxing": "S, Hf₂ at 1.0 Å, Hf₂ at 1.9 Å, S₂ at 2.9 Å (the cut goes through a plane of S₂, and leaves it partly filled, with S)", "on_the_relaxed_bare_face": "each element's outermost atom lies at a depth of 0.0 Å for S and 1.1 Å for Hf", "note": "The lattice lengths are the unstrained crystal's, and the bare levels the strained film's.", "bare_work_function_eV": 4.41}, "fit": "3 cells of Hf₂S(10-10) on 3 of Hf₂Te(100), with [1-210] along [001], in 112.4 Å² and 144 atoms; the film is strained by −0.6% and −4.3% in the plane and +2.2% along its normal", "values": {"work_of_separation_J_per_m2": 1.67, "shortest_distance_across_A": 2.42, "contact_potential_eV": 0.32}, "standard_errors": {}, "definitions": {"work_of_separation_J_per_m2": "The energy to part the interface into two relaxed slabs, with the film still strained.", "shortest_distance_across_A": "The shortest distance between an atom of the substrate and one of the film.", "contact_potential_eV": "The film's work function less the substrate's, on the bare faces that join."}, "search": ["the learned potential PET-MAD, with D3's dispersion, relaxed 32 placings, and has a work of separation of 1.81 J/m² for this one", "Hf₂Te ends, before relaxing and in one cell of its face, in Hf₂Te, Te at 0.8 Å, Hf at 2.1 Å, Hf₂ at 2.5 Å", "Hf₂S ends, before relaxing and in one cell of its face, in S, Hf₂ at 1.0 Å, Hf₂ at 1.9 Å, S₂ at 2.9 Å (the cut goes through a plane of S₂, and leaves it partly filled, with S)"], "other_endings": [], "bonding": "shortest distance across 2.42 Å (S–Hf, the film's atom first); contacts within 1.17 times their covalent radii and 0.7 Å of both atoms' shortest: S–Hf 3.6 per nm² at 2.42–2.99 Å, S–Te 0.9 per nm² at 2.81 Å, Hf–Te 7.1 per nm² at 2.98–3.39 Å, Hf–Hf 12.5 per nm² at 3.13–3.84 Å", "structure": {"cell_A": [[0.0, 10.036, 0.0], [-11.204, 0.0, 0.0], [0.0, 0.0, 40.32]], "symbols": "Te Hf Hf Te Hf Hf Hf Hf Te Hf Hf Te Te Hf Hf Te Hf Hf Hf Hf Te Hf Hf Te Te Hf Hf Te Hf Hf Hf Hf Te Hf Hf Te Te Hf Hf Te Hf Hf Hf Hf Te Hf Hf Te Te Hf Hf Te Hf Hf Hf Hf Te Hf Hf Te Te Hf Hf Te Hf Hf Hf Hf Te Hf Hf Te S Hf Hf Hf Hf S S Hf Hf Hf Hf S S Hf Hf Hf Hf S S Hf Hf Hf Hf S S Hf Hf Hf Hf S S Hf Hf Hf Hf S S Hf Hf Hf Hf S S Hf Hf Hf Hf S S Hf Hf Hf Hf S S Hf Hf Hf Hf S S Hf Hf Hf Hf S S Hf Hf Hf Hf S", "substrate_atoms": 72, "positions_from_the_learned_potential_A": [[-5.6, 2.02, 7.14], [-3.74, 4.26, 7.27], [-5.6, 6.56, 7.51], [-3.74, 8.78, 7.91], [-3.74, 1.33, 9.25], [-5.6, 3.9, 9.64], [-3.73, 6.23, 9.78], [-5.6, 8.8, 10.14], [-5.6, 1.37, 11.48], [-3.73, 3.51, 12.14], [-5.6, 5.85, 12.16], [-3.73, 8.12, 12.25], [-7.47, 2.03, 14.74], [-5.6, 4.29, 14.83], [-7.47, 6.64, 14.85], [-5.53, 8.81, 15.43], [-5.5, 1.33, 16.89], [-7.27, 3.9, 17.25], [-5.45, 6.32, 17.34], [-3.73, 8.85, 17.83], [-3.73, 1.37, 19.24], [-5.6, 3.48, 20.03], [-3.74, 5.87, 19.91], [-5.55, 8.23, 20.2], [-1.87, 2.02, 7.14], [-0.0, 4.26, 7.27], [-1.87, 6.56, 7.51], [-0.0, 8.78, 7.91], [-0.0, 1.33, 9.25], [-1.87, 3.9, 9.64], [-0.0, 6.23, 9.78], [-1.87, 8.8, 10.14], [-1.87, 1.37, 11.48], [-0.0, 3.51, 12.14], [-1.87, 5.85, 12.16], [-0.0, 8.12, 12.25], [-3.73, 2.03, 14.74], [-1.87, 4.29, 14.83], [-3.73, 6.64, 14.85], [-1.94, 8.81, 15.43], [-1.96, 1.33, 16.9], [-3.73, 3.87, 17.42], [-2.01, 6.32, 17.34], [-0.27, 8.84, 17.67], [-0.05, 1.35, 19.09], [-1.87, 3.48, 20.04], [-0.1, 5.99, 19.68], [-1.91, 8.22, 20.22], [-9.34, 2.02, 7.14], [-7.47, 4.26, 7.27], [-9.34, 6.56, 7.51], [-7.47, 8.78, 7.91], [-7.47, 1.33, 9.25], [-9.34, 3.9, 9.64], [-7.47, 6.23, 9.78], [-9.34, 8.8, 10.14], [-9.34, 1.37, 11.48], [-7.47, 3.51, 12.14], [-9.34, 5.85, 12.16], [-7.47, 8.12, 12.25], [-11.2, 2.03, 14.74], [-9.34, 4.29, 14.83], [-11.2, 6.64, 14.85], [-9.34, 8.82, 15.6], [-9.34, 1.4, 16.88], [-0.2, 3.89, 17.25], [-9.34, 6.11, 17.19], [-7.2, 8.84, 17.66], [-7.4, 1.35, 19.08], [-9.33, 3.69, 19.35], [-7.36, 5.99, 19.67], [-9.34, 8.08, 19.19], [-3.72, 2.81, 33.18], [-2.08, 1.13, 32.04], [-5.36, 1.14, 32.03], [-11.03, 9.49, 31.01], [-7.61, 9.5, 31.01], [-3.72, 1.13, 30.09], [-9.32, 1.13, 30.06], [-2.04, 2.8, 29.09], [-5.39, 2.8, 29.09], [-10.98, 1.13, 28.07], [-7.66, 1.13, 28.07], [-3.72, 2.81, 27.12], [-9.32, 2.81, 27.07], [-2.07, 1.13, 26.13], [-5.36, 1.13, 26.12], [-11.01, 9.5, 25.12], [-7.63, 9.5, 25.12], [-3.72, 1.1, 24.12], [-9.32, 1.14, 24.18], [-2.1, 2.82, 23.17], [-5.33, 2.81, 23.16], [-11.1, 1.18, 22.18], [-7.54, 1.18, 22.18], [-9.32, 9.64, 21.51], [-3.72, 6.16, 33.18], [-2.08, 4.48, 32.04], [-5.36, 4.48, 32.03], [-11.03, 2.8, 31.01], [-7.61, 2.81, 31.01], [-3.72, 4.48, 30.09], [-9.32, 4.48, 30.06], [-2.04, 6.15, 29.09], [-5.39, 6.15, 29.09], [-10.98, 4.48, 28.07], [-7.66, 4.48, 28.07], [-3.72, 6.15, 27.12], [-9.32, 6.15, 27.07], [-2.08, 4.48, 26.08], [-5.35, 4.48, 26.08], [-11.01, 2.79, 25.15], [-7.62, 2.79, 25.14], [-3.72, 4.55, 24.08], [-9.32, 4.49, 24.25], [-2.15, 6.14, 22.8], [-5.29, 6.14, 22.81], [-11.04, 4.41, 22.31], [-7.6, 4.41, 22.31], [-9.32, 2.78, 21.6], [-3.72, 9.5, 33.18], [-2.08, 7.82, 32.04], [-5.36, 7.83, 32.03], [-11.03, 6.15, 31.01], [-7.61, 6.15, 31.01], [-3.72, 7.82, 30.09], [-9.32, 7.82, 30.06], [-2.04, 9.49, 29.09], [-5.39, 9.49, 29.09], [-10.98, 7.82, 28.07], [-7.66, 7.82, 28.07], [-3.72, 9.5, 27.12], [-9.32, 9.5, 27.07], [-2.08, 7.82, 26.08], [-5.35, 7.82, 26.08], [-11.04, 6.16, 25.1], [-7.59, 6.16, 25.1], [-3.72, 7.78, 24.04], [-9.32, 7.81, 24.21], [-2.05, 9.48, 23.17], [-5.38, 9.48, 23.17], [-10.93, 7.86, 22.25], [-7.71, 7.86, 22.25], [-9.32, 5.99, 21.39]], "relaxed_positions_A": [[-5.6, 2.02, 7.14], [-3.74, 4.26, 7.27], [-5.6, 6.56, 7.51], [-3.74, 8.78, 7.91], [-3.74, 1.33, 9.25], [-5.6, 3.9, 9.64], [-3.73, 6.23, 9.78], [-5.6, 8.8, 10.14], [-5.6, 1.37, 11.48], [-3.73, 3.51, 12.14], [-5.6, 5.85, 12.16], [-3.73, 8.12, 12.25], [-7.47, 2.03, 14.74], [-5.6, 4.29, 14.83], [-7.47, 6.64, 14.85], [-5.52, 8.81, 15.44], [-5.48, 1.33, 16.9], [-7.31, 3.9, 17.26], [-5.45, 6.32, 17.33], [-3.73, 8.85, 17.89], [-3.73, 1.39, 19.25], [-5.61, 3.48, 20.09], [-3.73, 5.94, 19.94], [-5.61, 8.22, 20.28], [-1.87, 2.02, 7.14], [-0.0, 4.26, 7.27], [-1.87, 6.56, 7.51], [-0.0, 8.78, 7.91], [-0.0, 1.33, 9.25], [-1.87, 3.9, 9.64], [-0.0, 6.23, 9.78], [-1.87, 8.8, 10.14], [-1.87, 1.37, 11.48], [0.0, 3.51, 12.14], [-1.87, 5.85, 12.16], [0.0, 8.12, 12.25], [-3.73, 2.03, 14.74], [-1.87, 4.29, 14.83], [-3.73, 6.64, 14.85], [-1.95, 8.81, 15.44], [-1.99, 1.33, 16.9], [-3.73, 3.88, 17.39], [-2.02, 6.32, 17.33], [-0.26, 8.87, 17.66], [-0.07, 1.38, 19.07], [-1.85, 3.48, 20.1], [-0.14, 5.97, 19.7], [-1.85, 8.22, 20.29], [-9.34, 2.02, 7.14], [-7.47, 4.26, 7.27], [-9.34, 6.56, 7.51], [-7.47, 8.78, 7.91], [-7.47, 1.33, 9.25], [-9.34, 3.9, 9.64], [-7.47, 6.23, 9.78], [-9.34, 8.8, 10.14], [-9.34, 1.37, 11.48], [-7.47, 3.51, 12.14], [-9.34, 5.85, 12.16], [-7.47, 8.12, 12.25], [-11.2, 2.03, 14.74], [-9.34, 4.29, 14.83], [-11.2, 6.64, 14.85], [-9.34, 8.81, 15.56], [-9.34, 1.36, 16.87], [-0.16, 3.9, 17.26], [-9.34, 6.12, 17.16], [-7.21, 8.87, 17.66], [-7.39, 1.38, 19.07], [-9.33, 3.68, 19.41], [-7.32, 5.97, 19.69], [-9.34, 8.06, 19.16], [-3.73, 2.74, 33.28], [-2.09, 1.07, 32.14], [-5.36, 1.07, 32.13], [-11.03, 9.43, 31.11], [-7.62, 9.43, 31.11], [-3.72, 1.06, 30.19], [-9.33, 1.06, 30.16], [-2.05, 2.74, 29.2], [-5.4, 2.74, 29.2], [-10.98, 1.06, 28.17], [-7.67, 1.06, 28.17], [-3.72, 2.74, 27.22], [-9.32, 2.74, 27.17], [-2.06, 1.06, 26.23], [-5.38, 1.06, 26.23], [-11.01, 9.45, 25.21], [-7.64, 9.45, 25.2], [-3.72, 1.04, 24.25], [-9.32, 1.08, 24.22], [-2.12, 2.76, 23.23], [-5.32, 2.76, 23.22], [-11.11, 1.11, 22.2], [-7.54, 1.11, 22.2], [-9.32, 9.54, 21.55], [-3.73, 6.09, 33.28], [-2.09, 4.41, 32.14], [-5.36, 4.42, 32.13], [-11.03, 2.74, 31.11], [-7.62, 2.74, 31.11], [-3.72, 4.41, 30.19], [-9.33, 4.41, 30.16], [-2.05, 6.08, 29.2], [-5.4, 6.08, 29.2], [-10.98, 4.41, 28.17], [-7.67, 4.41, 28.17], [-3.72, 6.08, 27.22], [-9.32, 6.08, 27.17], [-2.06, 4.42, 26.18], [-5.38, 4.42, 26.18], [-11.03, 2.71, 25.22], [-7.62, 2.71, 25.22], [-3.72, 4.5, 24.22], [-9.32, 4.41, 24.31], [-2.15, 6.08, 22.88], [-5.29, 6.08, 22.89], [-11.06, 4.36, 22.37], [-7.59, 4.36, 22.37], [-9.33, 2.74, 21.64], [-3.73, 9.43, 33.28], [-2.09, 7.76, 32.14], [-5.36, 7.76, 32.13], [-11.03, 6.08, 31.11], [-7.62, 6.09, 31.11], [-3.72, 7.76, 30.19], [-9.33, 7.76, 30.16], [-2.05, 9.43, 29.2], [-5.4, 9.43, 29.2], [-10.98, 7.75, 28.17], [-7.67, 7.75, 28.17], [-3.72, 9.43, 27.22], [-9.32, 9.43, 27.17], [-2.07, 7.75, 26.18], [-5.38, 7.75, 26.18], [-11.05, 6.08, 25.19], [-7.6, 6.08, 25.19], [-3.72, 7.71, 24.19], [-9.32, 7.73, 24.29], [-2.08, 9.42, 23.24], [-5.37, 9.42, 23.24], [-10.95, 7.76, 22.36], [-7.7, 7.76, 22.36], [-9.33, 5.93, 21.38]], "largest_force_eV_per_A": 0.045}, "run_times": ["structure search with the learned potential PET-MAD and D3 (144 atoms): 218 s on 16 vCPUs (AMD EPYC).", "r²SCAN+rVV10 relaxation of a slab in our DFT code, 3 runs (72 to 144 atoms): 176 to 855 s each on 16 vCPUs (AMD EPYC).", "r²SCAN+rVV10 single point of a slab in our DFT code (144 atoms): 406 s on 60 vCPUs (Intel Xeon).", "r²SCAN+rVV10 single point of a slab in our DFT code, 2 runs (72 atoms): 116 to 197 s each on 16 vCPUs (AMD EPYC)."]}